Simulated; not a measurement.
{"formula": "BaAgFeF7", "space_group": "Cc", "property": "Bader charges", "method": {"name": "r²SCAN+U (U = 2.5 eV on Fe), with Bader's analysis of the density", "program": "our DFT code", "known_error": "In our tests on over 100 crystals, our DFT code's and VASP's mean charges of an element differed by 0.01 e in the median, and by about 0.3 e at most, in perchlorates, where our DFT code's match a calculation with all the electrons."}, "notes": ["Sites are numbered by element in the order of the structure's list, and are given only where an element's atoms differ by 0.05 e or more.", "A Bader charge is not an oxidation state: in a salt it's usually smaller, and in an alloy it also counts how the atoms share the space.", "Our own script averages the atoms' charges, and gives any maximum of the density on a bond between two like atoms of a non-metal or metalloid to those atoms.", "The remaining notes are on the crystal's structure and ground state.", "r²SCAN+U can choose the wrong magnetic order, or give one to a crystal that really has none."], "caution": "The crystal's structure or ground state is in some doubt; see the notes after the results.", "structure": {"cell": {"a": 10.992, "b": 10.439, "c": 5.731, "beta": 118.89}, "sites": [["Ag", "4a", 0, 0.088, 0], ["Ba", "4a", 0.1843, 0.3223, 0.6412], ["Fe", "4a", 0.3755, 0.1122, 0.2652], ["F", "4a", 0.0559, 0.4578, 0.9044], ["F", "4a", 0.0804, 0.0882, 0.4799], ["F", "4a", 0.188, 0.188, 0.0879], ["F", "4a", 0.316, 0.0087, 0.9438], ["F", "4a", 0.3187, 0.4859, 0.4728], ["F", "4a", 0.4248, 0.2284, 0.5658], ["F", "4a", 0.4237, 0.2432, 0.0918]], "relaxed_in": "r²SCAN+U (U = 2.5 eV on Fe)", "starting_structure": "a calculated one from the Open Quantum Materials Database"}, "values": {"mean_charges_e": {"Ag": 1.26, "Ba": 1.78, "Fe": 2.14, "F": -0.74}, "charges_of_unlike_sites_e": {"F1": -0.77, "F2": -0.7, "F3": -0.73, "F4": -0.75, "F5": -0.72, "F6": -0.74, "F7": -0.77}, "mean_basin_volumes_Å3": {"Ag": 15.0, "Ba": 24.4, "Fe": 7.1, "F": 13.9}}, "ground_state": {"method": "r²SCAN+U", "program": "our DFT code", "energy_above_hull_meV_per_atom": 24, "magnetic_order": "antiferromagnetic"}, "notes_on_the_results": {"notes": ["The remaining notes are on the crystal's structure and ground state.", "The crystal's relaxation moved far from the starting structure.", "The crystal has moments on Ag, which has no U, and in our tests on such compounds the gap in r²SCAN+U was typically a third of HSE06's."]}, "run_times": {"this_property": ["Our DFT code, r²SCAN+U single point with Bader charges (40 atoms, 72 k-points, spin-polarised): 3.0 min on 16 vCPUs (AMD EPYC)."]}}